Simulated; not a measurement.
{"formula": "La2ZnO4", "space_group": "C2/m", "property": "core-level shift in X-ray photoemission", "of": {"line": "La 3d", "reference": "fcc lanthanum, in space group 225"}, "method": {"name": "r²SCAN without spin–orbit coupling, with a core electron taken out of one atom in a supercell of 42 atoms, and the valence electrons relaxed (ΔSCF). Our own script subtracts the reference crystal's result", "program": "VASP 6.6.1, with our DFT code and pydefect 0.10.1 for a charged supercell's images", "known_error": "We have set no line of La against a measurement, and it may miss by more than other elements' did. In our tests on 16 lines of oxides with a gap, 11 shifts were 0.4 to 1.5 eV above the measured ones, by 1.1 on average, and the others, which were Ti's and those of the narrow-gap Bi₂O₂Se, were up to 0.8 below them."}, "notes": ["The hole leaves the supercell charged. The screening part includes a correction of +0.59 eV for its periodic images, with the electrons' permittivity of 3.8 to 4.0 that our DFT code gives in r²SCAN.", "Counted from the valence band's top, as the known error's measurements of such crystals are too, a shift tells as much of that top as of the atom's charge. Counted from the Fermi level, as most spectra are, the line would lie higher by up to that top's real distance from the conduction band. The top is r²SCAN's, whose error differs between kinds of state, so a small shift between two crystals with unlike tops may be the functional's.", "A real line of La is often split, since a hole can change the filling of the f shell or couple to it, and this gives only one energy for it. The shell needn't screen the hole here as it does in the reference, which can itself shift the line by 1 eV or more. In our tests, a second code's shift was 0.7 eV lower than VASP's for La in LaN, and 1.2 for Ce in CeO₂.", "The sites of La are numbered as the structure lists them, and a value without a site is the mean over its atoms.", "A positive shift is a higher binding energy than the reference's. The initial-state part is from the level's depth in the ground state, and the screening part is positive where the hole is screened less well than in the reference. Satellites, vibrations and surfaces are left out.", "The level's depth is from the crystal's own cell, and the screening part from two runs of the supercell with the same settings, with the hole and without. There the hole's atom is a species of its own, and the others may have softer PAW files.", "The reference was calculated at its structure as relaxed in r²SCAN.", "The remaining notes are on the crystal's structure and ground state.", "The gap in r²SCAN is typically 20 to 30% too narrow, by our tests."], "caution": "The crystal's structure or ground state is in some doubt; see the notes after the results.", "structure": {"cell": {"a": 13.957, "b": 3.816, "c": 10.078, "beta": 118.47}, "sites": [["La", "4i", 0.1161, 0, 0.4512], ["La", "4i", 0.3482, 0, 0.1868], ["Zn", "4i", 0.341, 0, 0.7846], ["O", "4i", 0.0756, 0, 0.6561], ["O", "4i", 0.2588, 0, 0.3637], ["O", "4i", 0.2907, 0, 0.9221], ["O", "4i", 0.4447, 0, 0.7211]], "relaxed_in": "r²SCAN", "starting_structure": "a guess, made by putting other elements into another crystal's structure, and relaxing or resizing it with learned potentials"}, "values": {"binding_energy_shift_eV": 0.35, "initial_state_part_eV": -3.8, "screening_part_eV": 4.14, "binding_energy_shift_by_site_eV": {"La1": 0.26, "La2": 0.43}, "initial_state_part_by_site_eV": {"La1": -3.87, "La2": -3.72}, "screening_part_by_site_eV": {"La1": 4.14, "La2": 4.15}, "counted_from": "the valence band's top", "reference_counted_from": "the Fermi level"}, "ground_state": {"method": "r²SCAN", "program": "our DFT code", "energy_above_hull_meV_per_atom": 47, "magnetic_order": "none"}, "notes_on_the_results": {"notes": ["Only the shift is given, since we have no measured line of the reference to set a scale.", "The remaining notes are on the crystal's structure and ground state.", "Another structure of this formula, one from the Materials Project in space group Pnma, lies 10 meV per atom below the crystal."]}, "run_times": {"this_property": ["Our DFT code, r²SCAN DFPT permittivity and Born charges with their ground state (14 atoms, 48 k-points, further k-points of its own for the field's response): 17 s on 16 vCPUs (Intel Xeon).", "pydefect, image-charge correction: 1 s on 4 vCPUs (Intel Xeon).", "Its runs, timed or not, include those on its reference."]}}